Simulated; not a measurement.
{"formula": "CoO2", "space_group": "Cm", "property": "magnetic ground state among collinear orders", "method": {"name": "r²SCAN+U+rVV10 (U = 2.3 eV on Co)", "program": "dft", "known_error": "On oxides and halides with a U in our tests, it told rightly whether a magnet has a net moment or is an antiferromagnet in 158 of 184, missed measured ordered moments by 0.3 μB on average, and gave an order to 10 of 11 that really have none. Its competing phases and elements may have used any of our builds. Put on one zero, their energies agreed within 0.13 meV per atom in nine of ten, but about one magnetic run in fifty ended in another state."}, "notes": ["The moments are spins alone, and a site's is that within a sphere whose radius is about 0.4 of its atom's shortest bond.", "A label such as Co2 counts that element's sites, in the structure's order.", "In our tests on oxides, the gap in r²SCAN with a U missed measured ones by 0.5 eV on average, and was about as often too wide as too narrow.", "With a U, an order of the d orbitals can distort a crystal far more than it really does."], "caution": "Some of these results are doubtful; see the notes after them.", "structure": {"cell": {"a": 4.896, "b": 2.781, "c": 34.802, "beta": 92.8}, "sites": [["Co", "2a", 0, 0, 0], ["Co", "2a", 0.0874, 0, 0.25], ["Co", "2a", 0.1741, 0, 0.5], ["Co", "2a", 0.261, 0, 0.75], ["Co", "2a", 0.3702, 0, 0.125], ["Co", "2a", 0.5436, 0, 0.625], ["Co", "2a", 0.6305, 0, 0.875], ["Co", "2a", 0.8046, 0, 0.375], ["O", "2a", 0.0468, 0, 0.1518], ["O", "2a", 0.128, 0, 0.3482], ["O", "2a", 0.2202, 0, 0.6518], ["O", "2a", 0.3071, 0, 0.9018], ["O", "2a", 0.342, 0, 0.0268], ["O", "2a", 0.4294, 0, 0.2768], ["O", "2a", 0.4812, 0, 0.4018], ["O", "2a", 0.5161, 0, 0.5268], ["O", "2a", 0.6029, 0, 0.7768], ["O", "2a", 0.658, 0, 0.9732], ["O", "2a", 0.6937, 0, 0.0982], ["O", "2a", 0.7455, 0, 0.2232], ["O", "2a", 0.8321, 0, 0.4732], ["O", "2a", 0.867, 0, 0.5982], ["O", "2a", 0.919, 0, 0.7232], ["O", "2a", 0.9538, 0, 0.8482]], "relaxed_in": "r²SCAN+U+rVV10 (U = 2.3 eV on Co)", "starting_structure": "a calculated one from the Materials Project"}, "values": {"magnetic_order": "antiferromagnetic", "kind_of_order_is_decided_in_this_method": true, "net_moment_μB_per_formula_unit": 0.0, "site_moments_μB": {"Co2": [1.04, -1.04], "Co7": [1.04, -1.04], "Co4": [1.04, -1.04], "Co8": [1.04, -1.04], "Co1": [1.04, -1.04], "Co5": [1.04, -1.04], "Co3": [1.04, -1.04], "Co6": [1.04, -1.04]}, "list_of_orders": [{"order": "the ground state's order (spins opposed in 2/3 of the Co–Co pairs at 2.81 Å, 4/11 at 4.64 Å and half at 5.05 Å)", "energy_meV_per_magnetic_atom": -16.8}, {"order": "spins opposed in 2/3 of the Co–Co pairs at 2.81 Å, 5/11 at 4.64 Å and half at 5.05 Å", "energy_meV_per_magnetic_atom": -16.8}, {"order": "spins opposed in 2/3 of the Co–Co pairs at 2.81 Å, 6/11 at 4.64 Å and half at 5.05 Å", "energy_meV_per_magnetic_atom": -16.8}, {"order": "spins opposed in 2/3 of the Co–Co pairs at 2.81 Å, 7/11 at 4.64 Å and half at 5.05 Å", "energy_meV_per_magnetic_atom": -16.8}, {"order": "parallel spins", "energy_meV_per_magnetic_atom": 0}]}, "ground_state": {"method": "r²SCAN+U+rVV10", "program": "dft", "energy_above_hull_meV_per_atom": 200}, "notes_on_the_results": {"notes": ["By their coarse meshes of k-points, the list's energies can be several meV off.", "The crystal's structure is within 0.1 Å of space group R3m.", "The crystal's relaxation began in space group C2 with 24 atoms in the primitive cell, and didn't keep that symmetry.", "Another structure of this formula, one from our own calculations in space group Pnnm, lies 85 meV per atom below the crystal.", "Another structure of this formula, in space group C2/m, lies 52 meV per atom below the crystal.", "Spins are parallel out to 2.78 Å, and opposed in all of the Co1–Co1 pairs at 2.82 Å and in all of the Co2–Co2 pairs at 2.82 Å.", "This is the lowest state found from 63 collinear starts. The list's distances and energies, per Co, are from rougher runs with fewer k-points, on the structure relaxed from parallel spins. With the two compared states relaxed and with the full k-points, this state lies 22 meV per Co below parallel spins. The list leaves out further states, from −15.8 up.", "The electrons with a U may settle in several states, and this is the lowest that a search found in this cell. The orbitals with a U have less symmetry than the starting structure, and the atoms were free to follow. A run that starts from free atoms' orbitals, with high parallel spins, ends instead in a metal with moments of 2.4 μB. That lies 290 meV per atom above the lowest state that a search of the orbitals finds, with both on a starting guess that a learned potential had relaxed and DFT hadn't."]}}